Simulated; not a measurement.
{"formula": "Bi12SiO20", "space_group": "I23", "property": "point defect", "of": {"defect": "interstitial O"}, "method": {"name": "r²SCAN supercell at one k-point, searched from several starting structures in PBEsol, corrected for its size, and set against HSE06's band edges", "program": "VASP 6.6.1, with our DFT code for the band edges and the permittivity, and pydefect 0.10.1 for the correction", "known_error": "This sort of defect wasn't checked systematically, but donors' levels deeper than 0.1 eV were 0.4 eV from measured ones on average, and anion vacancies' 0.6 eV; formation energies were 0.5 eV off for Schottky and Frenkel pairs, nearly all in halides, and a like calculation of neutral oxygen vacancies was 0.8 eV off."}, "notes": ["Each charge's spin was chosen in PBEsol, at a k-point that splits degenerate levels, so a higher one may be the true one. Only its likeliest places were calculated, so a lower one may have been missed. Only the nearest neighbours are listed, so longer bonds may be left out. In such a compound of Bi, HSE06's gap may be too wide as well as too narrow, and the levels' depths err with it. The edges' error also passes into the formation energies of charged states, and of those with a shallow or localised carrier.", "The remaining notes are on the crystal's structure and ground state.", "With spin–orbit coupling a gap in r²SCAN is usually too narrow, so it needn't be nearer the real one than the gap without."], "caution": "The crystal's structure or ground state is in some doubt; see the notes after the results.", "structure": {"cell": {"a": 10.147}, "sites": [["Bi", "24f", 0.0162, 0.1759, 0.3178], ["Si", "2a", 0, 0, 0], ["O", "8c", 0.1972, 0.1972, 0.1972], ["O", "8c", 0.4061, 0.4061, 0.4061], ["O", "24f", 0.0136, 0.3667, 0.7503]], "relaxed_in": "r²SCAN", "starting_structure": "a measured one from the Crystallography Open Database"}, "values": {"host_band_gap_eV": 3.61, "stable_charges": [2, 0, -2], "further_charges_may_be_stable": true, "transition_levels": [{"charges": "+2/0", "above_valence_band_eV": 0.93, "below_conduction_band_eV": 2.68}, {"charges": "0/-2", "above_valence_band_eV": 1.44, "below_conduction_band_eV": 2.17}], "formation_energy_with_fermi_level_at_valence_band_top_eV": {"+2": 0.46, "+1": 1.58, "0": 2.32, "-1": 3.79, "-2": 5.21}, "formation_energy_with_fermi_level_in_mid_gap_eV": 1.6, "growth_for_these_energies": {"favours_the_defect": "most", "chemical_potentials_from_elements_at_0_K_eV": {"O": -1.1}, "in_equilibrium_with": ["O₂ gas at 1000 K and 1 bar"]}, "opposite_growth": {"chemical_potentials_from_elements_at_0_K_eV": {"O": -2.17}, "in_equilibrium_with": ["elemental Bi", "solid Bi₄Si₃O₁₂ from the Materials Project"], "adds_to_formation_energy_eV": 1.07}}, "ground_state": {"method": "r²SCAN", "program": "our DFT code", "energy_above_hull_meV_per_atom": 0, "magnetic_order": "none"}, "notes_on_the_results": {"notes": ["Charges from +2 to −2 were calculated, in a supercell of 66 atoms whose images lie 10.1 Å apart. There, at one mean-value k-point, away from Γ, VASP relaxed 14 defect structures with PBEsol, and then, with r²SCAN, the best at each charge that the defect held. A relaxation stops, often at its first step in the second functional, once it is predicted to gain under 4 meV more in the first or 8 meV in the second, and that gain is counted. One that runs out of steps may have up to 50 meV left. The size correction (after Kumagai and Oba) uses a static permittivity of 42.", "Aligned by the mean electrostatic potential, HSE06's valence-band top lies 0.53 eV below r²SCAN's, and its conduction-band bottom 0.20 eV above r²SCAN's, whose gap is 2.88 eV with the supercell's settings. These values leave out spin–orbit coupling, which narrows the ground state's gap by 0.35 eV. Unless it is said below, a deep level stays put while those edges move, so its depth changes by that edge's shift.", "The level (+2/0) takes more than one electron at once (negative U), and there the charge +1 lies 0.19 eV higher. The level (0/−2) takes more than one electron at once, but there the charge −1 lies 0.03 eV higher, so near that a negative U isn't shown.", "At a charge of −2, it has 4 Bi at 2.40 Å and 5 O at 2.92 Å. At a charge of 0, it has 1 O at 1.47 Å. At a charge of +2, it has 2 Bi at 2.08 Å.", "From its element at 0 K, whatever else that would form, it costs 1.10 eV less.", "At a charge of 0 the defect can capture an electron from the conduction-band bottom, which frees 2.14 eV. Its luminescence isn't settled, since with the atoms held the charge of −1 didn't stay on the defect, so these numbers are only for information. The atoms then rearrange, by 19.4 amu^½ Å in mass-weighted distance, and give 2.31 eV to phonons, which is more than that, so it gives off no light. Of that relaxation, 0.16 eV is the correction for the cell's size, mostly for the ions' polarisation beyond it. The motion and its forces are only those within the cell. An atom moves by 1.5 Å or more, so that distance is too long if a like site lies nearer. By the forces that set off that motion, the phonons' mean energy is 8 meV, and so the Huang–Rhys factor is 288. The two states' parabolas cross 0.00 eV up, which is the classical barrier to capture without light. Any error in HSE06's gap passes into these energies. This capture is at the level (0/−1), 1.47 eV above the valence-band top and 2.14 eV below the conduction-band bottom. That isn't among the levels above, since the state at a charge of −1 misses being stable by 0.03 eV where it comes nearest. In that state, with one unpaired electron and 58% of the atoms' spin on one O, it has 4 Bi at 2.48 Å and 8 O at 2.91 Å.", "O₂ is taken as no richer than at 1000 K and 1 bar, and all else is at 0 K. With the Fermi level less than 1.00 eV below the conduction-band bottom its energy is below zero, so it would form until it had pushed the Fermi level back.", "The remaining notes are on the crystal's structure and ground state.", "The ground state's band edges weren't searched for again with spin–orbit coupling, so its gap with that may be too wide.", "Without spin–orbit coupling, a wide gap in r²SCAN of an oxide of Bi is typically within about 10% of the measured edge of absorption."]}, "run_times": {"this_property": ["Our DFT code, r²SCAN single point (33 atoms, 5×5×5 k-mesh): 23 s on 16 vCPUs (AMD EPYC).", "Our DFT code, HSE06 single point with band energies (33 atoms, 3×3×3 k-mesh, bands at 2 k-points): 2.2 min on 16 vCPUs (AMD EPYC).", "Our DFT code, r²SCAN single point with band energies (33 atoms, 32 k-points, bands at 4 k-points): 27 s on 4 vCPUs (AMD EPYC).", "Our DFT code, r²SCAN DFPT Γ-point phonons, permittivity and Born charges with their ground state (33 atoms, 3×3×3 k-mesh, further k-points of its own for the field's response): 2.7 min on 16 vCPUs (AMD EPYC).", "pydefect, finite-size charge corrections, 25 runs: 2 to 5 s each on 4 vCPUs, summing to 65 s.", "Its runs, timed or not, include those on the perfect crystal, and any on an element, but not those behind its hull of competing phases."]}}